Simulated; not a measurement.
{"formula": "CaV2O6", "space_group": "P-31m", "property": "relaxed structure and formation energy", "method": {"name": "r²SCAN", "program": "dft", "known_error": "On oxides and halides in our tests, it missed measured formation enthalpies by 0.07 eV per atom and volumes by 1% on average. Its competing phases and elements may have used any of our builds. Put on one zero, their energies agreed within 0.13 meV per atom in nine of ten, but about one magnetic run in fifty ended in another state."}, "notes": ["A learned potential took the relaxation's first steps, and DFT finished it. No distortion of lower symmetry was looked for, except any that an order of spins or orbitals brings, so the crystal may be unstable against one.", "The hull is built from a list of measured and predicted phases of these elements, in the same method. Most of those were relaxed by a learned potential and then loosely by DFT, which in a few left the potential's cell as it was.", "In our tests the cohesive energies of 22 transition metals missed by 0.4 eV per atom on average, and a compound carries its elements' errors in proportion.", "The formation energy is relative to fcc Ca, bcc V and O₂ molecules.", "In our tests on thirteen oxides of pentavalent V, the gap in r²SCAN was from 13% narrower than the measured one to 30% wider, and more often wider."], "structure": {"cell": {"a": 4.924, "c": 5.025}, "sites": [["Ca", "1a", 0, 0, 0], ["V", "2d", "1/3", "2/3", 0.5], ["O", "6k", 0.3786, 0, 0.2923]], "relaxed_in": "r²SCAN", "before_relaxation": {"source": "a calculated one from the Open Quantum Materials Database", "space_group": "P-31m", "cell": {"a": 4.922, "c": 4.963}, "sites": [["Ca", "1a", 0, 0, 0], ["V", "2d", "1/3", "2/3", 0.5], ["O", "6k", 0.3735, 0, 0.288]]}}, "values": {"formation_energy_eV_per_atom": -2.729, "energy_above_hull_meV_per_atom": 88, "cohesive_energy_eV_per_atom": 5.89, "band_gap_eV": 2.03, "gap_is_direct": false, "least_direct_gap_eV": 2.14, "density_g_per_cm3": 3.75, "volume_Å3_per_atom": 11.72, "magnetic_order": "none", "dimensions_of_bonding": 3, "is_polar": false, "nearest_neighbours_Å": {"V–O": 1.86, "Ca–O": 2.37}, "neighbours": {"Ca": "6 O at 2.37 Å [CaO₆ octahedron, angles 86 to 94°]", "V": "6 O at 1.86 Å [VO₆ octahedron, angles 80 to 97°]", "O": "2 V at 1.86 Å (100° apart) and 1 Ca at 2.37 Å"}, "shortest_distances_of_other_pairs_Å": {"V–V": 2.84, "Ca–V": 3.79}, "lowest_mixture_of_other_formulas": [{"formula": "Ca2V2O7", "space_group": "P-1", "share_of_atoms": 0.611, "formation_energy_eV_per_atom": -3.016, "structure_is_from": "the Materials Project"}, {"formula": "V2O5", "space_group": "P4/n", "share_of_atoms": 0.389, "formation_energy_eV_per_atom": -2.478, "structure_is_from": "our own calculations"}], "energy_above_that_mixture_meV_per_atom": 78}, "measured": ["Measured on Ca(VO3)2 (C2/m): formation enthalpy -2329.3 kJ/mol (single crystal, 298 K).", "Measured on CaV2O6 (C2/m): formation enthalpy -2335.5 kJ/mol (298 K)."], "notes_on_the_results": {"notes": ["Through its 6 O, Ca shares corners with 12 V. Through its 6 O, V shares edges with 3 V, and corners with 6 Ca.", "The crystal lies 88 meV per atom above another structure of this formula, one from the Materials Project in space group C2/m. That structure has a formation energy of −2.817 eV per atom and 14.1 Å³ per atom, and is listed with 9 atoms in its primitive cell. On its own mesh of k-points, that structure's gap is 3.2 eV in r²SCAN.", "The V₂O₅ in the mixture lies 12 meV per atom below a measured form, which is in space group Pmmn (COD 2020756).", "No moments survive from a start with parallel spins.", "The band gap is indirect, from a point near k = (0.33, 0, 0) to a point near k = (0.33, 0.33, 0.21). The least direct gap lies at a point near k = (0.63, −0.3, 0.06). Here k is in the reciprocal axes of the conventional cell."]}, "run_times": {"relaxation_and_ground_state": ["The learned potential PET-OMat, first guess at the structure, which DFT may not use (9 atoms): 10 s on 4 vCPUs (AMD EPYC).", "r²SCAN single point, 2 runs (9 atoms): 8 s (8×8×8 k-mesh) and 9 s (96 k-points, spin-polarised) on 4 vCPUs (AMD EPYC).", "r²SCAN relaxation (9 atoms, 96 k-points, 6 steps): 8 s on 4 vCPUs (AMD EPYC).", "r²SCAN single point with band energies, 3 runs (9 atoms, 96 k-points): from 7 s (bands at 6 k-points) to 11 s (bands at 97 k-points) on 4 vCPUs (AMD EPYC), summing to 26 s.", "Together these used 4.1 vCPU-minutes."]}}